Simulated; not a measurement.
{"series": "Responses to fields and strains: Fluorite oxides with 1 Be on cation sites and 1 anion vacancy, in a cell of 32 formula units, as a (111) film at +2% strain", "what_changes": "the host", "about": "These values are gathered from the members' own records, and the series may have further members that aren't given here. A pair of members is compared in the methods that have both. The methods disagree on it if two put it in opposite orders, each by more than any stated margin, and it's otherwise too close to tell if one is within that margin. Signs are counted likewise. A percentage is null where the mean size is within the margin. Agreement between methods doesn't show that they're right.", "quantities": [{"quantity": "the polar phase's static permittivity normal to the film", "methods_and_checks": ["DFT, for one domain at 0 K, from structures that the learned potential PET-MAD proposed. Each functional has its own relaxations. Against measurements, the static permittivity of stress-free cells in r²SCAN+rVV10 had errors of −31 to +145% (8 values) in HfO2 and its alloys and −11 to +27% (6 values) in ZrO2 and its alloys."], "members": [{"member": "Hf0.5Zr0.5O2", "r²SCAN+rVV10": 26.2, "r²SCAN": 27.5, "PBEsol": 28.2, "LDA": 24.9}, {"member": "HfO2", "r²SCAN+rVV10": 22.9, "r²SCAN": 23.5, "PBEsol": 24.1, "LDA": 22.9}, {"member": "ZrO2", "note": "In r²SCAN the polar cell lies 25% of the way from the pure phase to the tetragonal phase, so its piezoelectric constants can be far from an undistorted one's.", "r²SCAN+rVV10": 30.0, "r²SCAN": 31.6, "PBEsol": 31.7, "LDA": 30.5}], "agreement": {"margin": 0.3, "all methods": {"on_each_member's_sign": {"agree": 3, "disagree": 0}, "on_each_pair's_order": {"agree": 3, "disagree": 0}}, "r²SCAN against r²SCAN+rVV10": {"on_each_member's_sign": {"agree": 3, "disagree": 0}, "on_each_pair's_order": {"agree": 3, "disagree": 0}, "mean_difference": 1.17, "mean_absolute_difference_as_percent_of_the_mean_size": 4.4, "mean_absolute_difference_in_changes_between_members_as_percent_of_their_mean_size": 14.1}, "PBEsol against r²SCAN+rVV10": {"on_each_member's_sign": {"agree": 3, "disagree": 0}, "on_each_pair's_order": {"agree": 3, "disagree": 0}, "mean_difference": 1.63, "mean_absolute_difference_as_percent_of_the_mean_size": 6.2, "mean_absolute_difference_in_changes_between_members_as_percent_of_their_mean_size": 11.3}, "LDA against r²SCAN+rVV10": {"on_each_member's_sign": {"agree": 3, "disagree": 0}, "on_each_pair's_order": {"agree": 3, "disagree": 0}, "mean_difference": -0.267, "mean_absolute_difference_as_percent_of_the_mean_size": 2.3, "mean_absolute_difference_in_changes_between_members_as_percent_of_their_mean_size": 25.4}}}, {"quantity": "the polar phase's e33, in C/m²", "methods_and_checks": ["DFT, for one domain at 0 K, from structures that the learned potential PET-MAD proposed. Each functional has its own relaxations. Signs are for an axis along the polarisation, as counted from the fluorite structure. This quantity wasn't checked against measurements in HfO2 or ZrO2."], "members": [{"member": "Hf0.5Zr0.5O2", "r²SCAN+rVV10": -1.09, "r²SCAN": -1.1, "PBEsol": -1.03, "LDA": -1.07}, {"member": "HfO2", "r²SCAN+rVV10": -1.74, "r²SCAN": -1.74, "PBEsol": -1.63, "LDA": -1.71}, {"member": "ZrO2", "note": "In r²SCAN the polar cell lies 25% of the way from the pure phase to the tetragonal phase, so its piezoelectric constants can be far from an undistorted one's.", "r²SCAN+rVV10": -2.01, "r²SCAN": -1.89, "PBEsol": -1.93, "LDA": -2.16}], "agreement": {"margin": 0.015, "all methods": {"on_each_member's_sign": {"agree": 3, "disagree": 0}, "on_each_pair's_order": {"agree": 3, "disagree": 0}}, "r²SCAN against r²SCAN+rVV10": {"on_each_member's_sign": {"agree": 3, "disagree": 0}, "on_each_pair's_order": {"agree": 3, "disagree": 0}, "mean_difference": 0.0367, "mean_absolute_difference_as_percent_of_the_mean_size": 2.7, "mean_absolute_difference_in_changes_between_members_as_percent_of_their_mean_size": 14.1}, "PBEsol against r²SCAN+rVV10": {"on_each_member's_sign": {"agree": 3, "disagree": 0}, "on_each_pair's_order": {"agree": 3, "disagree": 0}, "mean_difference": 0.0833, "mean_absolute_difference_as_percent_of_the_mean_size": 5.2, "mean_absolute_difference_in_changes_between_members_as_percent_of_their_mean_size": 5.4}, "LDA against r²SCAN+rVV10": {"on_each_member's_sign": {"agree": 3, "disagree": 0}, "on_each_pair's_order": {"agree": 3, "disagree": 0}, "mean_difference": -0.0333, "mean_absolute_difference_as_percent_of_the_mean_size": 4.1, "mean_absolute_difference_in_changes_between_members_as_percent_of_their_mean_size": 19.6}}}, {"quantity": "the polar phase's d33 with its plane clamped, in pm/V", "methods_and_checks": ["DFT, for one domain at 0 K, from structures that the learned potential PET-MAD proposed. Each functional has its own relaxations. Signs are for an axis along the polarisation, as counted from the fluorite structure. This quantity wasn't checked against measurements in HfO2 or ZrO2."], "members": [{"member": "Hf0.5Zr0.5O2", "r²SCAN+rVV10": 2.25, "r²SCAN": 2.63, "PBEsol": 3.16, "LDA": 1.51}, {"member": "HfO2", "r²SCAN+rVV10": 0.0, "r²SCAN": -0.19, "PBEsol": 0.09, "LDA": 0.29}, {"member": "ZrO2", "note": "In r²SCAN the polar cell lies 25% of the way from the pure phase to the tetragonal phase, so its piezoelectric constants can be far from an undistorted one's.", "r²SCAN+rVV10": 1.17, "r²SCAN": 1.8, "PBEsol": 1.7, "LDA": 2.1}], "agreement": {"margin": 0.05, "all methods": {"on_each_member's_sign": {"agree": 2, "disagree": 1}, "on_each_pair's_order": {"agree": 2, "disagree": 1}}, "r²SCAN against r²SCAN+rVV10": {"on_each_member's_sign": {"agree": 2, "disagree": 0, "too_close_to_tell": 1}, "on_each_pair's_order": {"agree": 3, "disagree": 0}, "mean_difference": 0.273, "mean_absolute_difference_as_percent_of_the_mean_size": 35.1, "mean_absolute_difference_in_changes_between_members_as_percent_of_their_mean_size": 36.4}, "PBEsol against r²SCAN+rVV10": {"on_each_member's_sign": {"agree": 2, "disagree": 0, "too_close_to_tell": 1}, "on_each_pair's_order": {"agree": 3, "disagree": 0}, "mean_difference": 0.51, "mean_absolute_difference_as_percent_of_the_mean_size": 44.7, "mean_absolute_difference_in_changes_between_members_as_percent_of_their_mean_size": 36.4}, "LDA against r²SCAN+rVV10": {"on_each_member's_sign": {"agree": 2, "disagree": 0, "too_close_to_tell": 1}, "on_each_pair's_order": {"agree": 2, "disagree": 1}, "mean_difference": 0.16, "mean_absolute_difference_as_percent_of_the_mean_size": 57.3, "mean_absolute_difference_in_changes_between_members_as_percent_of_their_mean_size": 74.2}}}, {"quantity": "the tetragonal phase's static permittivity normal to the film, with its fourfold axis at about 55° to the film's normal", "methods_and_checks": ["DFT, for one domain at 0 K, from structures that the learned potential PET-MAD proposed. Each functional has its own relaxations. Against measurements, the static permittivity of stress-free cells in r²SCAN+rVV10 had errors of −31 to +145% (8 values) in HfO2 and its alloys and −11 to +27% (6 values) in ZrO2 and its alloys."], "members": [{"member": "Hf0.5Zr0.5O2", "note": "In every method the tetragonal cell has distorted with the cell's own period, and only 37 to 41% of the Hf and Zr that could have eight bonds keep them. That can halve its permittivity.", "r²SCAN+rVV10": 24.9, "r²SCAN": 25.4, "PBEsol": 26.2, "LDA": 24.6}, {"member": "HfO2", "note": "In every method the tetragonal cell has distorted with the cell's own period, and only 29 to 37% of the Hf and Zr that could have eight bonds keep them. That can halve its permittivity.", "r²SCAN+rVV10": 24.0, "r²SCAN": 24.3, "PBEsol": 25.0, "LDA": 23.9}, {"member": "ZrO2", "note": "In every method the tetragonal cell has distorted with the cell's own period, and only 33 to 44% of the Hf and Zr that could have eight bonds keep them. That can halve its permittivity.", "r²SCAN+rVV10": 25.8, "r²SCAN": 26.3, "PBEsol": 26.9, "LDA": 25.3}], "agreement": {"margin": 0.3, "all methods": {"on_each_member's_sign": {"agree": 3, "disagree": 0}, "on_each_pair's_order": {"agree": 3, "disagree": 0}}, "r²SCAN against r²SCAN+rVV10": {"on_each_member's_sign": {"agree": 3, "disagree": 0}, "on_each_pair's_order": {"agree": 3, "disagree": 0}, "mean_difference": 0.433, "mean_absolute_difference_as_percent_of_the_mean_size": 1.7, "mean_absolute_difference_in_changes_between_members_as_percent_of_their_mean_size": 11.1}, "PBEsol against r²SCAN+rVV10": {"on_each_member's_sign": {"agree": 3, "disagree": 0}, "on_each_pair's_order": {"agree": 3, "disagree": 0}, "mean_difference": 1.13, "mean_absolute_difference_as_percent_of_the_mean_size": 4.6, "mean_absolute_difference_in_changes_between_members_as_percent_of_their_mean_size": 16.7}, "LDA against r²SCAN+rVV10": {"on_each_member's_sign": {"agree": 3, "disagree": 0}, "on_each_pair's_order": {"agree": 3, "disagree": 0}, "mean_difference": -0.3, "mean_absolute_difference_as_percent_of_the_mean_size": 1.2, "mean_absolute_difference_in_changes_between_members_as_percent_of_their_mean_size": 22.2}}}, {"quantity": "the monoclinic phase's static permittivity normal to the film, with its long axis (when stress-free) at about 55° to the film's normal, its twofold axis at about 55° to the film's normal and the normal within its obtuse angle", "methods_and_checks": ["DFT, for one domain at 0 K, from structures that the learned potential PET-MAD proposed. Each functional has its own relaxations. Against measurements, the static permittivity of stress-free cells in r²SCAN+rVV10 had errors of −31 to +145% (8 values) in HfO2 and its alloys and −11 to +27% (6 values) in ZrO2 and its alloys."], "members": [{"member": "Hf0.5Zr0.5O2", "r²SCAN+rVV10": 19.8, "r²SCAN": 20.2, "PBEsol": 20.7, "LDA": 19.5}, {"member": "HfO2", "r²SCAN+rVV10": 18.6, "r²SCAN": 19.0, "PBEsol": 19.5, "LDA": 18.6}, {"member": "ZrO2", "r²SCAN+rVV10": 21.3, "r²SCAN": 21.7, "PBEsol": 22.0, "LDA": 20.7}], "agreement": {"margin": 0.2, "all methods": {"on_each_member's_sign": {"agree": 3, "disagree": 0}, "on_each_pair's_order": {"agree": 3, "disagree": 0}}, "r²SCAN against r²SCAN+rVV10": {"on_each_member's_sign": {"agree": 3, "disagree": 0}, "on_each_pair's_order": {"agree": 3, "disagree": 0}, "mean_difference": 0.4, "mean_absolute_difference_as_percent_of_the_mean_size": 2.0, "mean_absolute_difference_in_changes_between_members_as_percent_of_their_mean_size": 0.0}, "PBEsol against r²SCAN+rVV10": {"on_each_member's_sign": {"agree": 3, "disagree": 0}, "on_each_pair's_order": {"agree": 3, "disagree": 0}, "mean_difference": 0.833, "mean_absolute_difference_as_percent_of_the_mean_size": 4.2, "mean_absolute_difference_in_changes_between_members_as_percent_of_their_mean_size": 7.4}, "LDA against r²SCAN+rVV10": {"on_each_member's_sign": {"agree": 3, "disagree": 0}, "on_each_pair's_order": {"agree": 3, "disagree": 0}, "mean_difference": -0.3, "mean_absolute_difference_as_percent_of_the_mean_size": 1.5, "mean_absolute_difference_in_changes_between_members_as_percent_of_their_mean_size": 22.2}}}]}